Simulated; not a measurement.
{"formula": "Ba2IrO4", "space_group": "I4/mmm", "property": "surface energy and work function", "of": {"face": "(1 0 1)", "termination": "half a plane of O, with Ba at 0.56 Å beneath it as cut"}, "method": {"name": "r²SCAN on a slab", "program": "dft", "known_error": "In our r²SCAN tests on four faces of Fe and Ni, work functions were 0.25 to 1.0 eV too low, and Fe's mean surface energy matched measurement; other magnets' are untested."}, "notes": ["The slab was started in the crystal's magnetic order, and no other was tried at the face.", "The surface stress is rough: in our test on one face of a metal, it went from 0.8 to 1.9 N/m with the mesh and the thickness.", "The moments are sizes, for each element's outermost atoms, however deep those lie. Each is within a sphere whose radius is about 0.4 of its atom's shortest bond, so a change in that bond at the face changes the value by that alone.", "The cut leaves half of one plane on each side, and a face that ends in a whole plane can have very different values.", "The cut breaks 28.6 Ba–O (2.79 to 2.84 Å) and 3.6 Ir–O (2.01 Å) bonds per nm², for the two new faces together.", "The slab is bare and stoichiometric. A learned potential (PET-OMat) chose its cut and starting positions, from which r²SCAN relaxed it. A reconstruction may have been missed, and no other thickness was tried.", "The values leave out spin–orbit coupling.", "The remaining notes are on the crystal's structure and ground state.", "Without a U, r²SCAN can turn an insulating oxide or halide with moments into a metal.", "The magnetic orders were compared without spin–orbit coupling, which is strong on Ir, and can change which is lowest.", "r²SCAN can give a metal moments that are too large, or that the real one lacks, and can choose the wrong order."], "caution": "The crystal's structure or ground state is in some doubt; see the notes after the results.", "values": {"surface_energy_J_per_m2": 0.96, "work_function_eV": 2.41, "tensile_surface_stress_averaged_over_directions_N_per_m": 2.0, "outer_atoms_move_out_from_slab_middle_A": {"O": -0.04}, "moment_within_spheres_of_topmost_atoms_μB": {"Ir": 0.77}, "their_moment_within_spheres_in_the_crystal_μB": {"Ir": 0.4}}, "structure": {"cell": {"a": 4.013, "c": 13.364}, "sites": [["Ba", "4e", 0, 0, 0.3547], ["Ir", "2a", 0, 0, 0], ["O", "4c", 0, 0.5, 0], ["O", "4e", 0, 0, 0.1544]], "relaxed_in": "r²SCAN", "starting_structure": "a calculated one from the Materials Project", "slab": {"atoms": 42, "thickness_A": 11.5, "surface_cell": {"a": 4.01, "b": 13.95, "gamma": 90.0}}}, "ground_state": {"method": "r²SCAN", "program": "dft", "energy_above_hull_meV_per_atom": 14, "magnetic_order": "ferromagnetic", "kind_of_order_is_decided_in_this_method": false}, "notes_on_the_results": {"notes": ["Another cut of this face gives 0.94 J/m², as the mean of its two sides.", "The remaining notes are on the crystal's structure and ground state.", "The magnetic order is undecided, since the lowest states are too close to rank with confidence.", "Spin–orbit coupling takes the ground state's largest spin moment from 0.41 to 0.21 μB."]}, "run_times": {"this_property": ["The learned potential PET-OMat, first guess at the structure, which DFT may not use (7 atoms): 10 s on 4 vCPUs (AMD EPYC).", "The learned potential PET-OMat, screening and relaxations of candidate slabs, 3 runs (at most 96 atoms): from 41 s (1 face) to 3.5 min (13 faces) on 16 vCPUs (Intel Xeon), summing to 5.1 min.", "r²SCAN relaxation in a fixed cell, 5 runs (spin-polarised, cell with vacuum): from 2.9 min (28 atoms, 49 k-points, 7 steps) to 36 min (42 atoms, 25 k-points, 9 steps) on 16 vCPUs, summing to 84 min.", "r²SCAN single point, 8 runs (spin-polarised): from 57 s (7 atoms, 2,300 k-points) to 21 min (42 atoms, 56 k-points, cell with vacuum) on 16 vCPUs, summing to 42 min.", "Together these used 35 vCPU-hours.", "These runs were for 4 cuts of its faces together."]}}